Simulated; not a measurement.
{"film": "Rh", "face": "Rh(100)", "precursor": "Rh(hfac)(CO)2", "co_reactants": ["O2"], "abbreviations": {"Hhfac": "hexafluoroacetylacetone (enol), C5H2O2F6", "hfac": "hexafluoroacetylacetonate, C5HO2F6"}, "about": "A calculated cycle of thermal atomic layer deposition (ALD), in growth on one face of the film itself, so it says nothing of nucleation on another material. Its values are calculated, and use a measurement only where they say so. The precursor and the process may never have been tried, and volatility wasn't calculated. * marks an adsorbed species, (g) a gas and (s) a solid. Formulas show which atoms are joined, and no multiple bonds.", "caveat": "In rev-vdW-DF2's tests of this slab with Cl, CO and an adatom, a finer k-mesh than the energies' moved an energy of adsorption by up to 0.01 eV (0.6%), a wider cell (where the site was the same) by 0.007 eV (0.4%), and more held layers by 0.02 eV (1.1%), where the percentages are of those energies' mean size.", "series": ["Thermal ALD on Rh(100) with O2, in which the metal's precursor changes", "Thermal ALD on Rh(100) from Rh(hfac)(CO)2, in which the co-reactant changes", "Thermal ALD from Rh(hfac)(CO)2 and O2, in which the film or its face changes"], "conditions": "Rh(hfac)(CO)2 at 10 Pa for 2 s, then O2 at 100 Pa for 10 s, each followed by 5 s in vacuum.", "method": {"slab": "The slab was cut from the crystal at rev-vdW-DF2's lattice (a = 3.811 Å), and is 7.6 Å thick, with its lowest 60% of atoms held. In rev-vdW-DF2 its surface energy is 14% above that of the lowest face that was tried, (111).", "dft": "Plane-wave PAW DFT in our DFT code. Each adsorbed fragment and each step was calculated alone on a slab about 11 to 14 Å wide. Learned potentials proposed poses and paths, and rev-vdW-DF2 gave the structures and the adsorbates' harmonic vibrations. r²SCAN+rVV10, optB88-vdW and RPBE are single points on those. optB88-vdW is close kin to rev-vdW-DF2, so their agreement shows little. RPBE has no dispersion, and can leave a molecule unbound on those structures, which acts as a false barrier to its landing, so its kinetics means little for bulky precursors.", "network": "The steps were listed by rule: the loss of each ligand, the scissions of small fragments, chosen transfers of H and of ligands, and the ways to volatile products. A step outside that list may be faster. A metal complex or silane that any of our cycles doses is taken only in the pose in which it lands, even where a step makes it on the face. Some have a form that is lower by 0.2 to about 2 eV, so such a step can be far too slow. A larger ligand breaks down only by the one or two routes that a rough search with the learned potential PET-MAD found easiest, and takes H in one order. That choice matters: for one Ru precursor, adding other cycles' carbon fragments cut the growth 7 to 600 times, and the precursor's own deposition thousands of times.", "rates": "Harmonic transition-state theory, on the adsorbates' own modes less a saddle's lowest, with those under 50 cm⁻¹ raised to that, and ideal gases with their full entropy. There's no tunnelling, and equivalent paths count once. Diffusion and a molecule's landing in its adsorbed state are assumed to have no barrier. An atom joins or leaves a solid, with no barrier, as a bare adatom. On a flat face a lone one usually lies well above the solid, so the last ligand may leave more easily at a real step or island. A metal atom can also do so with one of the face's O, as at a kink, and in a further run with one halogen. Either can give etching, which may or may not be real. Where DFT's layers of a compound film's own elements, or of Al or Zn, gather into islands, atoms also pass straight between those and the solids, which can speed etching as well as growth, though a step's values are a lone adatom's. Other atoms first have to leave theirs.", "simulation": "Our own mean-field rate equations, with 15 sites a nm² and nothing fitted to measurements, ran from the clean face for up to 100 cycles. Residues can go on building up for thousands, so even a growth that isn't marked as still changing may later fall, or stop. By-products never return, one with a metal, Si or B but no C or H leaves no faster than its vapour pressure in that functional allows (where it isn't also a reactant, and the calculated solids and 100 Pa of O2 can make it up; RPBE's is often many powers of ten above the others', and can give false etching), and the face keeps its structure. In a cycle, residues stay on top and block the face, and a solid that their chemical potentials favour is only noted. The precursor was also run by itself, on the steps that all its cycles on this face share, and once more with its metal's carbides, nitrides, oxides and phosphides free to grow and one atomic layer of the film within reach. Any carbon of its own can also become graphite, with no barrier, in a third such run, and in no other. In those three its own O, and its N except on a nitride, are crowded as its other fragments are. No other solid has a surface of its own, so the model can miss the growth of an oxide that ends a real window. The cycles ended sooner only where they repeated exactly, or were very slow to integrate. Any others are marked as still changing if their deposit varied by over 5% plus 0.005 atoms a nm² in the last 30, unless they swing. A swing's mean can depend on the time steps. Bare foreign adatoms that are under 1e-20 a site name no solid, unless the face also holds islands of them, or bare carbon chains.", "crowding": "A fragment's binding weakens as in DFT's layers of it, or of one with the same two or more atoms other than H, and steeply beyond the densest, which a small cell can make too sharp for a large ligand. Any other, and NH3, is raised by the layer's spreading pressure times its van der Waals footprint, and if it's volatile by at most its binding. Any attraction in DFT's layers is left out, unless single atoms gather into islands. A gas with a calculated vapour pressure counts as volatile above 1e-4 Pa, a sharp switch that can itself start or stop the growth. Only this cycle's own layers lend their curves, so another cycle on this face may crowd the same fragment differently. A molecule that may lie on top of the layer takes almost no room, so one that evaporates slowly can pile up past a layer. A metal complex's saddle is raised as its reactants are, and any other by the mean of its two sides. There are no hydrogen bonds between unlike species, so NH3 and H2O are hindered too much. In 5678 of our rev-vdW-DF2 calculations of a fragment or a saddle in a layer of another, made after this rule was chosen, the mean rise was 0.52 eV, and 0.80 eV by this rule, whose mean error was 0.50 eV (77% of the rises' mean size). 40% of those layers were of O, CO, Cl or F, and 75% on pure metals. A full layer can jam, since a step's products need their whole size in it, which can give a false lack of growth. Growth can be very sensitive to those sizes: making one residue 7% smaller cut one cycle's a hundredfold, and giving fragments that differ only in H their own sizes, in place of one, moved some onsets by over 200 K, in several functionals alike. The model also assumes that H crowds only H, that bare metal atoms crowd only each other, that a co-reactant's own O, N, halogen, Si, B, Al or Zn species crowd only each other (but for O beside a halide or oxide precursor), and that all the rest crowd each other. In DFT's layers those groups do crowd each other. The assumption stands in for a real layer's defects and for reactions on top of it, so the groups' amounts can add up to more than a real face holds. One further run has a single group. Where a layer was calculated in two cells, and its lone fragment binds more strongly in the wider one than in the narrower, that gain is left out, as is any smaller repulsion."}, "checks_against_measurements": ["This model missed our pass mark against published processes (70% of each outcome right, and temperatures within 50 K, better than guessing their median and 75% in order). So did an earlier version, whose cases guided its changes. It ran at its own doses, on flat faces, and is fitted to no case, but wasn't built blind to any. Growth counted, self-limited or not, at any temperature that the paper tried, unless one foreign solid stayed favoured. The figures are rev-vdW-DF2's. Its new cases are too few for a pass. Of 6 processes that grew the metal, it grew it in 3, but all of those are just old cases with one more dose. In 6 that grew an oxide or a nitride, it grew no metal, but nothing else either. For 7 precursors, its temperatures of decomposition were a mean 219 K from the published ones (42% of the absolute temperature; +162 K with its sign), or 120 K (23%; +40 K) if their carbon can become graphite, against 85 K for guessing their median. Many of the published ones are only upper bounds, and one is disputed. On the old cases, which are no test of the changes, it grew the metal in 19 of the 24 that did (RPBE in 4, and rev-vdW-DF2 in 2 if every adsorbate crowds every other), and wrongly in 3 of the 11 that didn't. It was off by 78 K (16%; +58 K) in 18 lowest reported temperatures of growth, against 47 K for guessing, and by 267 K (50%; +255 K) in 8 of decomposition, or 126 K (24%; +37 K) with graphite, against 86 K. Temperatures outside 50 to 650 °C count as those ends, and without graphite 9 of the 15 precursors didn't decompose below 650 °C. Most of the processes that grew the metal burn the ligands of Ru, Rh or Ir, and none confirms the model's growth from a chloride, or of a silicide or an aluminide.", "The model also missed our pass mark on published processes for Co, Cu, Ni, Pt, W and four nitrides, with no silicide or aluminide among them. They were listed beforehand, but the model was then changed after runs on closely related cycles, and a few weren't calculated. In rev-vdW-DF2 it grew the metal in 13 of 15 that did (7 if every adsorbate crowds every other, and 4 in RPBE), though two of those were only a Cu precursor's own decomposition. The count stayed at 13 until more of nitrogen's steps were added, which made it 14, but that came after these results had been seen, so the gain is no test. It grew the metal in just 2 of 12 more that had been set aside as poorer tests. It grew a conducting nitride in 2 of 10 that did, and only from 450 °C. Of 28 that gave an oxide, another nitride or nothing, it wrongly grew the conductor in 11 (4 with that crowding), and nothing in 14. With O₂ or O₃ as the only co-reactant, all 12 processes of Co, Cu, Ni and W really gave oxides, but it gave the metal in 7. It was off by a mean 122 K (23% of the absolute temperature; +89 K with its sign) in 11 lowest reported temperatures of growth, most of all on the nitrides, against 79 K for guessing their median. In 11 temperatures of decomposition, many only bounds and none on Cu or Ni, it was off by 264 K (51%; +264 K), or 135 K (26%; +84 K) with graphite, against 66 K. Those figures count as 650 °C the 2 that didn't grow below that, and the 7 that didn't decompose (1 with graphite).", "Against the tabulated enthalpies of 26 whole reactions of 12 precursors (halides, carbonyls and RuO₄), for each molecule of precursor, the mean absolute error was 1.57 eV (47% of the mean size) in rev-vdW-DF2, 1.59 (47%) in r²SCAN+rVV10, 1.94 (57%) in optB88-vdW and 1.76 (52%) in RPBE. Every one was too far uphill in every method, so the methods' spread doesn't show this error. VASP repeated three of them in all but RPBE, and was a further 0.05 to 0.36 eV uphill (2% to 13% of the error). In rev-vdW-DF2, 93 differences between them of over 0.3 eV (5.1 on average) were 15% off, and 95% had the right sign. So rev-vdW-DF2 missed our pass mark (0.5 eV and 15%). For 3 that burn two precursors' ligands, the mean absolute error was 5.53 eV (8.9% of the mean size) in rev-vdW-DF2, 4.46 (7.1%) in r²SCAN+rVV10, 5.67 (9.1%) in optB88-vdW and 4.88 (7.8%) in RPBE. So rev-vdW-DF2 missed our pass mark (the same).", "Against 15 barriers of small molecules on Ru, Rh, Ir and NiAl, derived from measurements (three are those of functionals that match molecular beams, one of them RPBE), the mean absolute error was 0.41 eV (46% of the mean size) in rev-vdW-DF2, 0.50 (55%) in r²SCAN+rVV10, 0.35 (39%) in optB88-vdW and 0.16 (18%) in RPBE. On average rev-vdW-DF2 put the 7 from the gas 0.56 eV (77%) too low, the 5 splittings on the surface 0.29 eV (31%) too low and the 3 recombinations 0.28 eV (22%) too high. In rev-vdW-DF2, 29 differences between them of over 0.2 eV (0.87 on average) were 58% off, and 86% had the right sign. So rev-vdW-DF2 missed our pass mark (0.2 eV and 25%, with differences under 50% off and 85% right in sign). RPBE met it. Trends between faces are barely tested. No measured case had a halogen, a precursor or a large ligand, or was on Mo or a silicide.", "Against 9 binding energies of H, O and small molecules on Ru, Rh and Ir, derived from measurements, the mean absolute error was 0.33 eV (29% of the mean size) in rev-vdW-DF2, 0.49 (43%) in r²SCAN+rVV10, 0.33 (29%) in optB88-vdW and 0.29 (25%) in RPBE. In rev-vdW-DF2, all of them were too strong. RPBE's error is mostly that of NH₃ and two alkanes, which it binds too weakly or not at all. In rev-vdW-DF2, 7 differences between them of over 0.2 eV (0.61 on average) were 25% off, and 100% had the right sign. So rev-vdW-DF2 missed our pass mark (0.2 eV and 25%, with differences under 50% off and 85% right in sign). Trends between faces are barely tested. No measured case had a halogen, a precursor or a large ligand, or was on Mo or a compound."], "this_network": {"fragments": 79, "steps": {"with a saddle": 134, "with no saddle on their lowest proposed path": 2, "with an estimated top": 2, "dropped, since a fragment of theirs falls apart by itself": 1, "left out for want of a value": 1}, "layers": 12, "left_out": ["Rh(hfac)(CO)2* + O* → Rh(hfac)(CO)* + CO2*"]}, "how_steps_are_given": "Each functional's list is the reaction energy and the barrier (electronic, in eV), and log10 of the rate constant per second at 200, 300 and 400 °C. All are for the bare face, and count from reactants that lie apart, so crowding changes them. A rate is the constant times each reactant's coverage, and a landing's is for one site at its dose's pressure. The bonds and the prefactor are rev-vdW-DF2's, and the prefactor goes with the electronic barrier at 300 °C. The lists of fastest steps rank only scissions, chosen transfers and desorption, and not additions or most other reverse steps, which may be faster.", "cycle": {"simulation": "rev-vdW-DF2's at 400 °C", "outcome": "no growth of Rh", "route": "A closed route for one unit of film, which doesn't run at any useful rate. It's pieced together from the commonest steps in any of that simulation's cycles, with a preference for taking up a co-reactant and for ordinary by-products.", "net": {"reaction": "Rh(hfac)(CO)2(g) + 5/2 O2(g) → Rh(s) + 5/2 CF2O(g) + 2 CO2(g) + 5/2 CO(g) + HF(g)", "electronic energy, and free energy at 200, 300 and 400 °C with each gas at 1 bar, in eV": {"rev-vdW-DF2": [-8.47, -12.0, -12.69, -13.37], "r²SCAN+rVV10": [-8.0, -11.54, -12.22, -12.9], "optB88-vdW": [-8.48, -12.01, -12.69, -13.37], "RPBE": [-9.02, -12.56, -13.24, -13.92]}, "agreement": "The functionals agree on the sign at 300 °C, where they differ by up to 1.02 eV, or 8% of its mean size.", "by_other_methods": {"about": "Enthalpy at 298 K, partly from measurement. The gases and the solid's free atoms are in each method, in Gaussians, with rev-vdW-DF2's vibrations. The atoms condense by their elements' measured enthalpies of sublimation (CRC Handbook, 2000), and a compound forms from its elements in rev-vdW-DF2. It has no spin–orbit coupling, whose lowering of a heavy atom would put deposition further downhill. No rate or simulation uses it. Against the tabulated enthalpies of 12 reductions of gaseous halides and oxides by H₂, the mean absolute error was 0.46 eV (20% of the mean size) in ωB97M-V, 0.55 (23%) in ωB97M(2) and 0.35 (15%) in CCSD(T). So ωB97M-V missed our pass mark (0.5 eV and 15%). On the 26 reactions by which the slabs' methods were checked, the mean absolute error was 0.72 eV (21% of the mean size) in ωB97M-V, 0.85 (25%) in ωB97M(2) and 0.32 (9.4%) in CCSD(T). On the 3 that burn ligands, the mean absolute error was 1.68 eV (2.7% of the mean size) in ωB97M-V, 1.68 (2.7%) in ωB97M(2) and 0.32 (2.1%) in CCSD(T) (on the 1 that gave a value). No scored case had Rh or Ir.", "enthalpy_at_25_°C_eV": {"CCSD(T)": -10.13, "ωB97M-V": -10.25, "ωB97M(2)": -9.81}}}, "doses": [{"dose": "Rh(hfac)(CO)2", "sum": "Rh(hfac)(CO)2(g) + 5 O* → Rh(s) + 5/2 CF2O(g) + 2 CO2(g) + 5/2 CO(g) + HF(g)", "steps": [{"step": "Rh(hfac)(CO)2(g) → Rh(hfac)(CO)2*", "rev-vdW-DF2": [-4.26, 0.0, 3.6, 3.6, 3.5], "r²SCAN+rVV10": [-5.2, 0.0, 3.6, 3.6, 3.5], "optB88-vdW": [-4.24, 0.0, 3.6, 3.6, 3.5], "RPBE": [-1.37, 0.0, 3.6, 3.6, 3.5]}, {"step": "Rh(hfac)(CO)2* → Rh(hfac)(CO)* + CO*", "rev-vdW-DF2": [-0.08, 0.22, 10.6, 11.0, 11.3], "r²SCAN+rVV10": [-0.05, 0.2, 10.8, 11.2, 11.5], "optB88-vdW": [-0.08, 0.21, 10.7, 11.1, 11.4], "RPBE": [-0.2, 0.19, 10.9, 11.3, 11.5], "bonds_at_the_saddle": "Rh–C 2.76 Å", "log10_prefactor": 12.9}, {"step": "Rh(hfac)(CO)* → Rh(hfac)* + CO*", "rev-vdW-DF2": [0.27, 0.46, 8.0, 8.9, 9.5], "r²SCAN+rVV10": [0.27, 0.43, 8.4, 9.2, 9.7], "optB88-vdW": [0.27, 0.45, 8.1, 8.9, 9.5], "RPBE": [0.26, 0.47, 7.9, 8.8, 9.4], "bonds_at_the_saddle": "Rh–C 2.78 Å", "log10_prefactor": 12.9}, {"step": "Rh(hfac)* → Rh* + hfac*", "rev-vdW-DF2": [-0.06, 0.33, 8.8, 9.4, 9.8], "r²SCAN+rVV10": [-0.02, 0.31, 9.0, 9.6, 10.0], "optB88-vdW": [-0.07, 0.32, 8.9, 9.5, 9.9], "RPBE": [-0.18, 0.39, 8.2, 8.9, 9.4], "bonds_at_the_saddle": "Rh–O 2.92 Å", "log10_prefactor": 12.3}, {"step": "hfac* → CF3C(O)CC(CF3)O* + H*", "rev-vdW-DF2": [-0.26, 0.57, 8.5, 9.4, 9.9], "r²SCAN+rVV10": [-0.37, 0.54, 8.9, 9.6, 10.2], "optB88-vdW": [-0.17, 0.68, 7.4, 8.4, 9.1], "RPBE": [-0.12, 0.66, 7.6, 8.6, 9.3], "bonds_at_the_saddle": "C–H 1.44 Å", "log10_prefactor": 14.4}, {"step": "CF3C(O)CC(CF3)O* + O* → CF3C(O)2CC(CF3)O*", "rev-vdW-DF2": [0.87, 1.07, 0.4, 2.4, 3.8], "r²SCAN+rVV10": [0.95, 1.21, -1.1, 1.1, 2.7], "optB88-vdW": [0.85, 1.02, 0.9, 2.8, 4.2], "RPBE": [0.8, 0.98, 1.4, 3.2, 4.5], "bonds_at_the_saddle": "C–O 2.04 Å", "log10_prefactor": 11.8}, {"step": "CF3C(O)2CC(CF3)O* → CC(CF3)O* + CF3C(O)O*", "rev-vdW-DF2": [-0.64, 0.66, 6.6, 7.8, 8.7], "r²SCAN+rVV10": [-0.51, 0.74, 5.9, 7.2, 8.1], "optB88-vdW": [-0.62, 0.64, 6.9, 8.1, 8.9], "RPBE": [-1.36, 0.52, 8.2, 9.1, 9.8], "bonds_at_the_saddle": "C–C 2.06 Å", "log10_prefactor": 13.7}, {"step": "CC(CF3)O* → CF3CO* + C*", "rev-vdW-DF2": [-1.2, 0.73, 5.5, 6.8, 7.7], "r²SCAN+rVV10": [-1.4, 0.72, 5.6, 6.9, 7.8], "optB88-vdW": [-1.12, 0.79, 4.9, 6.3, 7.3], "RPBE": [-0.96, 0.8, 4.7, 6.2, 7.2], "bonds_at_the_saddle": "C–C 1.85 Å", "log10_prefactor": 13.2}, {"step": "CF3CO* + O* → CF3C(O)O*", "rev-vdW-DF2": [0.25, 0.99, 1.8, 3.6, 5.0], "r²SCAN+rVV10": [0.44, 1.15, 0.1, 2.2, 3.8], "optB88-vdW": [0.2, 0.94, 2.3, 4.1, 5.3], "RPBE": [-0.33, 0.86, 3.2, 4.8, 6.0], "bonds_at_the_saddle": "C–O 1.94 Å", "log10_prefactor": 12.4}, {"step": "CF3C(O)O* → CF2C(O)O* + F*", "times": "2", "rev-vdW-DF2": [-0.22, 1.17, 0.9, 3.0, 4.5], "r²SCAN+rVV10": [-0.5, 1.18, 0.8, 2.9, 4.4], "optB88-vdW": [-0.25, 1.12, 1.5, 3.5, 4.9], "RPBE": [0.41, 1.6, -3.7, -0.8, 1.3], "bonds_at_the_saddle": "C–F 2.09 Å", "log10_prefactor": 13.3}, {"step": "CF2C(O)O* → CF2* + CO2*", "times": "2", "rev-vdW-DF2": [-0.34, 0.87, 4.8, 6.3, 7.4], "r²SCAN+rVV10": [-0.39, 0.91, 4.3, 6.0, 7.1], "optB88-vdW": [-0.29, 0.92, 4.2, 5.9, 7.0], "RPBE": [-0.37, 0.84, 5.1, 6.6, 7.6], "bonds_at_the_saddle": "C–C 2.00 Å", "log10_prefactor": 13.9}, {"step": "CO2* → CO2(g)", "times": "2", "rev-vdW-DF2": [0.43, 0.43, 11.8, 12.6, 13.1], "r²SCAN+rVV10": [0.75, 0.75, 8.4, 9.8, 10.7], "optB88-vdW": [0.4, 0.4, 12.2, 12.9, 13.1], "RPBE": [-0.47, 0.0, 13.0, 13.1, 13.1], "log10_prefactor": 16.4}, {"step": "Rh* → Rh(s)", "reaction_energy_eV": {"rev-vdW-DF2": -0.83, "r²SCAN+rVV10": -0.84, "optB88-vdW": -0.76, "RPBE": -0.67}}, {"step": "CF2* + O* → CF2O*", "times": "5/2", "rev-vdW-DF2": [0.11, 1.0, 1.5, 3.4, 4.7], "r²SCAN+rVV10": [0.1, 1.1, 0.5, 2.5, 4.0], "optB88-vdW": [0.09, 0.98, 1.8, 3.6, 4.9], "RPBE": [0.09, 0.95, 2.0, 3.8, 5.1], "bonds_at_the_saddle": "O–C 2.04 Å", "log10_prefactor": 12.2}, {"step": "CF2O* → CF2O(g)", "times": "5/2", "rev-vdW-DF2": [0.75, 0.75, 9.5, 10.8, 11.7], "r²SCAN+rVV10": [1.1, 1.1, 5.8, 7.7, 9.1], "optB88-vdW": [0.8, 0.8, 9.1, 10.4, 11.4], "RPBE": [-0.16, 0.0, 13.0, 13.1, 13.1], "log10_prefactor": 17.4}, {"step": "CO* → CO(g)", "times": "5/2", "rev-vdW-DF2": [2.12, 2.12, -6.1, -2.3, 0.3], "r²SCAN+rVV10": [2.33, 2.33, -8.4, -4.2, -1.3], "optB88-vdW": [2.06, 2.06, -5.5, -1.8, 0.7], "RPBE": [1.66, 1.66, -1.3, 1.7, 3.7], "log10_prefactor": 16.3}, {"step": "C* + F* → CF*", "rev-vdW-DF2": [0.42, 1.39, -1.5, 1.0, 2.9], "r²SCAN+rVV10": [0.61, 1.61, -3.8, -0.9, 1.2], "optB88-vdW": [0.43, 1.4, -1.6, 1.0, 2.8], "RPBE": [0.3, 1.3, -0.6, 1.8, 3.5], "bonds_at_the_saddle": "C–F 1.83 Å", "log10_prefactor": 13.3}, {"step": "CF* + O* → CFO*", "times": "1/2", "rev-vdW-DF2": [0.08, 1.15, -0.1, 2.1, 3.6], "r²SCAN+rVV10": [0.13, 1.27, -1.4, 1.0, 2.7], "optB88-vdW": [0.03, 1.08, 0.6, 2.7, 4.1], "RPBE": [-0.02, 1.07, 0.7, 2.8, 4.2], "bonds_at_the_saddle": "O–C 2.02 Å", "log10_prefactor": 12.2}, {"step": "CFO* → CO* + F*", "times": "1/2", "rev-vdW-DF2": [-0.74, 0.52, 8.1, 9.1, 9.9], "r²SCAN+rVV10": [-0.8, 0.64, 6.9, 8.1, 9.0], "optB88-vdW": [-0.83, 0.45, 8.9, 9.8, 10.4], "RPBE": [-0.92, 0.21, 11.5, 11.9, 12.2], "bonds_at_the_saddle": "C–F 1.43 Å", "log10_prefactor": 13.7}, {"step": "CF* + F* → CF2*", "times": "1/2", "rev-vdW-DF2": [0.89, 1.2, -0.3, 2.0, 3.5], "r²SCAN+rVV10": [1.04, 1.3, -1.4, 1.0, 2.8], "optB88-vdW": [0.86, 1.16, 0.1, 2.3, 3.8], "RPBE": [0.77, 1.18, -0.1, 2.1, 3.6], "bonds_at_the_saddle": "F–C 1.73 Å", "log10_prefactor": 12.5}, {"step": "F* + H* → HF*", "rev-vdW-DF2": [0.45, 0.83, 5.1, 6.6, 7.6], "r²SCAN+rVV10": [0.67, 0.98, 3.6, 5.3, 6.5], "optB88-vdW": [0.47, 0.88, 4.6, 6.1, 7.2], "RPBE": [0.19, 0.82, 5.3, 6.7, 7.7], "bonds_at_the_saddle": "F–H 1.27 Å", "log10_prefactor": 13.9}, {"step": "HF* → HF(g)", "rev-vdW-DF2": [0.21, 0.21, 11.4, 11.7, 11.8], "r²SCAN+rVV10": [0.3, 0.3, 10.5, 10.9, 11.2], "optB88-vdW": [0.23, 0.23, 11.2, 11.5, 11.7], "RPBE": [0.03, 0.03, 13.0, 13.1, 13.1], "log10_prefactor": 13.5}]}, {"dose": "O2", "sum": "5/2 O2(g) → 5 O*", "steps": [{"step": "O2(g) → O2*", "times": "5/2", "rev-vdW-DF2": [-1.94, 0.0, 5.2, 5.1, 5.1], "r²SCAN+rVV10": [-1.91, 0.0, 5.2, 5.1, 5.1], "optB88-vdW": [-1.97, 0.0, 5.2, 5.1, 5.1], "RPBE": [-1.27, 0.0, 5.2, 5.1, 5.1]}, {"step": "O2* → 2 O*, with no saddle by assumption", "times": "5/2", "note": "Many starts of O2* fell apart as they relaxed on the learned potential PET-MAD, so the simulation lets it split and rejoin with no saddle, beside any path that has one. DFT didn't test that.", "reaction_energy_eV": {"rev-vdW-DF2": -2.43, "r²SCAN+rVV10": -2.73, "optB88-vdW": -2.43, "RPBE": -2.09}}]}]}, "competing_reactions": {"fastest_steps_of_each_reactant_and_ligand": {"Rh(hfac)(CO)2*": [{"step": "Rh(hfac)(CO)2* → Rh(hfac)(CO)* + CO*", "values": "as above"}, {"step": "Rh(hfac)(CO)2* → Rh(CO)2* + hfac*", "rev-vdW-DF2": [0.1, 0.91, 3.9, 5.5, 6.7], "r²SCAN+rVV10": [0.18, 0.93, 3.6, 5.3, 6.5], "optB88-vdW": [0.1, 0.9, 3.9, 5.5, 6.7], "RPBE": [-0.17, 0.87, 4.2, 5.8, 7.0], "bonds_at_the_saddle": "Rh–O 2.82 Å", "log10_prefactor": 13.5}, {"step": "Rh(hfac)(CO)2* → Rh(CF3C(O)CC(CF3)O)(CO)2* + H*", "rev-vdW-DF2": [0.31, 1.14, 2.6, 4.5, 5.8], "r²SCAN+rVV10": [0.29, 1.2, 2.0, 4.0, 5.4], "optB88-vdW": [0.4, 1.23, 1.7, 3.7, 5.2], "RPBE": [0.28, 1.21, 1.8, 3.9, 5.3], "bonds_at_the_saddle": "C–H 1.62 Å", "log10_prefactor": 14.5}, {"step": "Rh(hfac)(CO)2* → Rh(hfac)(CO)2(g)", "rev-vdW-DF2": [4.26, 4.26, -25.9, -18.0, -12.5], "r²SCAN+rVV10": [5.2, 5.2, -36.0, -26.3, -19.5], "optB88-vdW": [4.24, 4.24, -25.7, -17.8, -12.3], "RPBE": [1.37, 1.37, 4.9, 7.4, 9.2], "log10_prefactor": 19.4}], "O2*": [{"step": "O2* → 2 O*", "rev-vdW-DF2": [-2.43, 0.05, 12.0, 12.1, 12.1], "r²SCAN+rVV10": [-2.73, 0.03, 12.1, 12.2, 12.2], "optB88-vdW": [-2.43, 0.04, 12.0, 12.1, 12.1], "RPBE": [-2.09, 0.08, 11.7, 11.8, 11.9], "bonds_at_the_saddle": "O–O 1.38 Å", "log10_prefactor": 12.5}, {"step": "O2* → O2(g)", "rev-vdW-DF2": [1.94, 1.94, -3.6, -0.2, 2.2], "r²SCAN+rVV10": [1.91, 1.91, -3.3, 0.1, 2.5], "optB88-vdW": [1.97, 1.97, -4.0, -0.4, 2.0], "RPBE": [1.27, 1.27, 3.4, 5.7, 7.2], "log10_prefactor": 16.9}], "CO*": [{"step": "CO* → CO(g)", "values": "as above"}, {"step": "CO* → C* + O*", "rev-vdW-DF2": [0.24, 2.0, -8.6, -5.0, -2.5], "r²SCAN+rVV10": [0.05, 2.01, -8.7, -5.1, -2.5], "optB88-vdW": [0.37, 2.13, -10.0, -6.1, -3.4], "RPBE": [0.64, 2.31, -11.9, -7.7, -4.8], "bonds_at_the_saddle": "C–O 1.87 Å", "log10_prefactor": 12.6}], "hfac*": [{"step": "hfac* → CF3C(O)CC(CF3)O* + H*", "values": "as above"}, {"step": "hfac* → CHC(CF3)O* + CF3CO*", "rev-vdW-DF2": [-0.51, 0.6, 7.1, 8.2, 8.9], "r²SCAN+rVV10": [-0.62, 0.58, 7.3, 8.4, 9.1], "optB88-vdW": [-0.46, 0.64, 6.7, 7.9, 8.7], "RPBE": [-0.5, 0.63, 6.8, 7.9, 8.8], "bonds_at_the_saddle": "C–C 1.90 Å", "log10_prefactor": 13.5}, {"step": "hfac* + O* → CF3C(O)CC(CF3)O* + OH*", "rev-vdW-DF2": [-0.29, 1.16, 1.5, 3.4, 4.8], "r²SCAN+rVV10": [-0.35, 1.28, 0.2, 2.3, 3.9], "optB88-vdW": [-0.24, 1.22, 0.8, 2.9, 4.3], "RPBE": [-0.3, 1.19, 1.2, 3.2, 4.6], "bonds_at_the_saddle": "C–H 1.58 Å, H–O 1.10 Å", "log10_prefactor": 13.6}]}, "the_precursor_alone": {"about": "One dose and purge of the precursor on the clean face at 400 °C, in rev-vdW-DF2's simulation.", "gases_given_off_less_taken_up_per_nm2": {"CO(g)": 5.4, "Rh(hfac)(CO)2(g)": -2.6, "HF(g)": 2.6, "CO2(g)": 2.3, "CF3CHO(g)": 0.047, "H2(g)": 0.011}, "left_on_each_nm2": {"CF*": 5.8, "CCF3*": 2.0, "CF3CO*": 0.42, "F*": 0.12}, "one_of_its_routes": "Rh(hfac)(CO)2(g) → Rh(s) + CCF3* + CO2(g) + 2 CO(g) + HF(g) + 2 CF*", "steps": [{"step": "Rh(hfac)(CO)2(g) → Rh(hfac)(CO)2*", "values": "as above"}, {"step": "Rh(hfac)(CO)2* → Rh(hfac)(CO)* + CO*", "values": "as above"}, {"step": "Rh(hfac)(CO)* → Rh(hfac)* + CO*", "values": "as above"}, {"step": "Rh(hfac)* → Rh* + hfac*", "values": "as above"}, {"step": "hfac* → CF3C(O)CC(CF3)O* + H*", "values": "as above"}, {"step": "CF3C(O)CC(CF3)O* → CF2C(O)CC(CF3)O* + F*", "rev-vdW-DF2": [0.01, 0.98, 2.8, 4.6, 5.9], "r²SCAN+rVV10": [-0.07, 1.01, 2.5, 4.4, 5.7], "optB88-vdW": [-0.03, 0.95, 3.2, 4.9, 6.1], "RPBE": [0.15, 1.14, 1.1, 3.2, 4.7], "bonds_at_the_saddle": "C–F 1.89 Å", "log10_prefactor": 13.3}, {"step": "CF2C(O)CC(CF3)O* → CF3C(O)CC(CF)O* + F*", "rev-vdW-DF2": [-0.7, 0.52, 7.9, 8.9, 9.6], "r²SCAN+rVV10": [-0.8, 0.59, 7.2, 8.3, 9.0], "optB88-vdW": [-0.77, 0.44, 8.8, 9.6, 10.2], "RPBE": [-0.77, 0.41, 9.1, 9.9, 10.4], "bonds_at_the_saddle": "C–F 1.91 Å", "log10_prefactor": 13.5}, {"step": "CF3C(O)CC(CF)O* → CF3C(O)CCO* + CF*", "rev-vdW-DF2": [-0.49, 0.87, 4.9, 6.5, 7.6], "r²SCAN+rVV10": [-0.55, 0.91, 4.5, 6.2, 7.3], "optB88-vdW": [-0.39, 0.88, 4.8, 6.4, 7.5], "RPBE": [-0.45, 0.86, 5.0, 6.6, 7.7], "bonds_at_the_saddle": "C–C 2.18 Å", "log10_prefactor": 14.1}, {"step": "CF3C(O)CCO* → CC(CF3)O* + CO*", "rev-vdW-DF2": [-0.71, 0.54, 7.8, 8.7, 9.4], "r²SCAN+rVV10": [-0.74, 0.53, 7.8, 8.8, 9.4], "optB88-vdW": [-0.69, 0.53, 7.8, 8.8, 9.4], "RPBE": [-0.97, 0.52, 7.9, 8.9, 9.5], "bonds_at_the_saddle": "C–C 1.95 Å", "log10_prefactor": 13.5}, {"step": "CC(CF3)O* → CF3CO* + C*", "values": "as above"}, {"step": "CF3CO* → CCF3* + O*", "rev-vdW-DF2": [-0.23, 1.03, 2.4, 4.3, 5.6], "r²SCAN+rVV10": [-0.32, 1.11, 1.6, 3.6, 5.0], "optB88-vdW": [-0.18, 1.01, 2.6, 4.5, 5.8], "RPBE": [-0.13, 1.02, 2.5, 4.4, 5.7], "bonds_at_the_saddle": "O–C 2.08 Å", "log10_prefactor": 13.3}, {"step": "CO* + O* → CO2*", "rev-vdW-DF2": [0.68, 0.94, 2.1, 3.9, 5.1], "r²SCAN+rVV10": [0.67, 1.07, 0.8, 2.8, 4.1], "optB88-vdW": [0.71, 0.95, 2.0, 3.8, 5.0], "RPBE": [0.76, 0.96, 2.0, 3.7, 5.0], "bonds_at_the_saddle": "O–C 1.75 Å", "log10_prefactor": 12.1}, {"step": "CO2* → CO2(g)", "values": "as above"}, {"step": "CO* → CO(g)", "times": "2", "values": "as above"}, {"step": "C* + F* → CF*", "values": "as above"}, {"step": "F* + H* → HF*", "values": "as above"}, {"step": "HF* → HF(g)", "values": "as above"}, {"step": "Rh* → Rh(s)", "values": "as above"}]}, "by_thermodynamics": {"about": "Each reactant's most favourable overall reaction by itself or with the film, whatever its rate, among the calculated solids and this network's gases, by rev-vdW-DF2's free energy at 300 °C.", "Rh(hfac)(CO)2": {"reaction": "Rh(hfac)(CO)2(g) → Rh(s) + 15/4 C(s) + 5/4 CF4(g) + 2 CO2(g) + HF(g)", "electronic energy, and free energy at 200, 300 and 400 °C with each gas at 1 bar, in eV": {"rev-vdW-DF2": [-3.29, -5.35, -5.74, -6.13], "r²SCAN+rVV10": [-3.26, -5.31, -5.71, -6.1], "optB88-vdW": [-3.15, -5.2, -5.6, -5.99], "RPBE": [-2.98, -5.03, -5.43, -5.82]}, "agreement": "The functionals agree on the sign at 300 °C, where they differ by up to 0.31 eV, or 6% of its mean size."}, "O2": {"reaction": "Rh(s) + O2(g) → RhO2(s)", "electronic energy, and free energy at 200, 300 and 400 °C with each gas at 1 bar, in eV": {"rev-vdW-DF2": [-2.83, -1.84, -1.65, -1.45], "r²SCAN+rVV10": [-3.03, -2.04, -1.85, -1.66], "optB88-vdW": [-3.05, -2.07, -1.87, -1.68], "RPBE": [-1.83, -0.85, -0.65, -0.46]}, "agreement": "The functionals agree on the sign at 300 °C, where they differ by up to 1.22 eV, or 81% of its mean size."}}, "decomposition_in_the_gas": {"method": "Single points in Gaussian bases in our DFT code, on PBE0-D3(BJ) structures, for the single steps that a search with the learned potential OrbMol-v2 found likeliest. Saddles have transition-state theory's rates, and bonds that break without one a ceiling, from rejoining at every collision. The rates are for 10 Pa of the vapour in 100 Pa of N2, and are forward ones alone, so less is lost where the products rejoin. Surfaces, chains and routes of several steps aren't counted, and can be far faster. Against 5 measured rates of silanes' and aluminium alkyls' eliminations at high pressure, the rates were off by a mean factor of 18.1 in ωB97M-V, 19.8 in PBE0-D3(BJ) and 86.0 in r²SCAN-D4. As free-energy barriers, in ωB97M-V, 8 differences between them of over 0.2 eV (0.68 on average) were 29% off, and 100% had the right sign. So ωB97M-V missed our pass mark (tenfold, with differences under 50% off and 85% right in sign). No transition metal's rate was checked, nor the slowing at low pressure. These rates aren't in the simulation.", "Rh(hfac)(CO)2": {"fastest_at_400_°C": "Rh(hfac)(CO)2 → Rh(hfac)(CO) + CO", "log10 of a ceiling on the calculated channels' forward rate per second at 200, 300 and 400 °C": {"ωB97M-V": [-3.6, 0.2, 2.9], "PBE0-D3(BJ)": [-6.6, -2.2, 0.8], "r²SCAN-D4": [-8.3, -3.6, -0.4], "ωB97M(2)": [-6.4, -2.1, 1.0], "CCSD(T)": [-5.9, -1.6, 1.3]}}, "O2": {"fastest_at_400_°C": "O2 → 2 O", "log10 of a ceiling on the calculated channels' forward rate per second at 200, 300 and 400 °C": {"ωB97M-V": [-48.3, -38.7, -32.0], "PBE0-D3(BJ)": [-49.1, -39.4, -32.5], "r²SCAN-D4": [-51.4, -41.2, -34.1], "ωB97M(2)": [-47.9, -38.4, -31.7], "CCSD(T)": [-45.8, -36.6, -30.2]}}}}, "simulated_growth": {"about": "Simulated every 25 °C. Growth is the metal's atoms a nm² in the last cycle, and counts from 0.15. It's unlimited, as in chemical vapour deposition, if it's over 30 or if a dose of the precursor by itself still deposits over a quarter as much after 200 to 1,900 s of it, on the shared steps, which lack any traps or routes that this cycle's add. That deposit may then still be changing, by tenfold or more. What one reactant deposits otherwise is named at about that share, and etching is a net loss of the metal. Such rates assume an endless supply of gas. Self-limited growth needn't be saturated, since the cycle may clear the residues that stop a reactant by itself. A window is where growth is self-limited, the metal's share of the deposit is within 9 at.% of the film's, the precursor doesn't go on depositing with its residues, and no foreign solid is named. One is named only if it's favoured at the end of every dose (in unlimited growth, of the precursor's), among the elements and the incomplete set of compounds, nearly all binary, that were calculated. The face also has to hold over one atom a nm² of each of its foreign elements, even if only in whole ligands, so a solid may be favoured within a window too. Of several, the one that gains most for each of its atoms is named, though another may be more stable. All four functionals put every checked deposition from a halide, a carbonyl or RuO4 too far uphill, by about half of its enthalpy's mean size, so a lack of growth, or etching, may be false even where they agree.", "doubt": "Its outcome depends on steps whose tops weren't found. The precursor's carbon has no sink in the model's main runs, so any that stays shuts the face, and limits the growth by assumption. A lack of deposition by the precursor alone, or a window's upper end, is therefore no sign that it's stable. In the other limit, if its carbon can also become graphite with no barrier, which may be too easy, the precursor alone still stops up to 650 °C in rev-vdW-DF2. Other residues, or fragments that don't reach bare C, can still shut the face, so that is no sign of stability either. RhO2 leaves as fast as its vapour pressure in the model allows at 350 to 425 °C in RPBE. That rate is an upper bound, and the pressure can be several powers of ten off, so any etching, onset or end of growth there is unsure. Up to 400 °C the film is etched as RhO2 in only some functionals (375 to 400 °C in RPBE), so that may be their error. At 375 °C that gas's vapour pressure is about 1e-17 Pa in rev-vdW-DF2, 1e-23 Pa in r²SCAN+rVV10, 1e-18 Pa in optB88-vdW and 1e-5 Pa in RPBE. Near or below the simulated amounts of O*, DFT's layers rebuild the face or react, so their saturation is unsure, and a real face may go on reacting. Whether rev-vdW-DF2 has a window rests on which adsorbates are assumed to crowd each other.", "rev-vdW-DF2": {"outcomes": {"50 to 275 °C": "no growth of Rh, with solid RhO2 favoured", "300 to 650 °C": "no growth of Rh"}, "°C": [100, 150, 200, 250, 300, 350, 400], "Rh in a cycle": [0, 0, 0, 0.02, 0.14, 0.034, 0], "Rh from the precursor alone, with no sink for its carbon": [0, 0, 0, 0, 0, 0, 0], "Rh from the precursor alone, if its residues can form solids, and its carbon graphite, with no barrier": [0, 0, 0, 0, 0, 0, 0], "earlier_cycles_that_did_grow_where_the_last_doesn't,_if_ten_or_more": {"300 °C": 23}, "C left in broken ligands by its first dose": [7.7, 7.6, 8.8, 9.3, 9.8, 10, 11], "at_400_°C_where_the_cycles_give_no_growth": {"left_on_each_nm2": {"F*": 11, "O*": 9.0}, "most_limiting_step": "Rh(hfac)(CO)2* → Rh(hfac)(CO)* + CO*, in the dose and purge of Rh(hfac)(CO)2. Its barrier on the bare face is 0.22 eV. Made ten times faster both ways, it raises the growth a few cycles later from 0.0038 to 0.021, the most of 26 tried that pile up no residue. Over the last 20 of 200 more cycles the mean growth is 0.015 with that haste, and 0.0028 without."}}, "r²SCAN+rVV10": {"outcomes": {"50 to 125 °C": "no growth of Rh, with solid RhO2 favoured", "150 °C": "no growth of Rh, with solid Rh2O3 favoured", "175 °C": "no growth of Rh, with solid RhO2 favoured", "200 to 300 °C": "no growth of Rh, with solid Rh2O3 favoured", "325 °C": "self-limited growth, with solid Rh2O3 favoured", "350 °C": "self-limited growth", "375 to 425 °C": "no growth of Rh, with solid Rh2O3 favoured", "450 to 550 °C": "no growth of Rh, with solid RhF3 favoured", "575 to 625 °C": "no growth of Rh", "650 °C": "self-limited growth"}, "°C": [100, 150, 200, 250, 300, 350, 400], "Rh in a cycle": [0, 0, 0, 0, 0.072, 0.2, 0.032], "Rh from the precursor alone, with no sink for its carbon": [0, 0.014, 0, 0, 0, 0, 0], "Rh from the precursor alone, if its residues can form solids, and its carbon graphite, with no barrier": [0, 0.011, 0, 0, 0, 0, 0], "still_changing_in_the_last_cycle": "275 °C", "earlier_cycles_that_did_grow_where_the_last_doesn't,_if_ten_or_more": {"375 °C": 20}, "C left in broken ligands by its first dose": [8.3, 7.8, 8.0, 9.7, 9.6, 9.8, 10], "at_300_°C_where_the_cycles_give_no_growth": {"left_on_each_nm2": {"O*": 10, "F*": 5.3, "CF3C(O)O*": 3.0}}}, "optB88-vdW": {"outcomes": {"50 to 425 °C": "no growth of Rh, with solid RhO2 favoured", "450 to 650 °C": "no growth of Rh"}, "°C": [100, 150, 200, 250, 300, 350, 400], "Rh in a cycle": [0, 0, 0, 0.023, 0, 0, 0], "Rh from the precursor alone, with no sink for its carbon": [0, 0, 0, 0, 0, 0, 0], "Rh from the precursor alone, if its residues can form solids, and its carbon graphite, with no barrier": [0, 0, 0, 0, 0, 0, 0], "still_changing_in_the_last_cycle": "275 °C", "C left in broken ligands by its first dose": [8.2, 8.4, 9.2, 9.5, 10, 10, 10], "at_400_°C_where_the_cycles_give_no_growth": {"left_on_each_nm2": {"F*": 11, "O*": 8.9}, "most_limiting_step": "None was found within a few cycles, but making CFO* + F* → CF2O* ten times faster both ways helps later. Over the last 20 of 200 more cycles the mean growth is 0.06 with that haste, and 0.00031 without. No other step was followed so long."}}, "RPBE": {"outcomes": {"50 to 100 °C": "no growth of Rh, with solid RhO2 favoured", "125 to 350 °C": "no growth of Rh", "375 to 650 °C": "etching"}, "°C": [100, 150, 200, 250, 300, 350, 400], "Rh in a cycle": [0, 0, 0, 0, 0, -0.065, -2.2], "Rh from the precursor alone, with no sink for its carbon": [0.0099, 0, 0, 0, 0, 0, 0], "Rh from the precursor alone, if its residues can form solids, and its carbon graphite, with no barrier": [0.01, 0, 0, 0, 0, 0, 0], "C left in broken ligands by its first dose": [5.7, 4.7, 10, 9.9, 7.4, 6.4, 5.5], "at_350_°C_where_the_cycles_give_no_growth": {"left_on_each_nm2": {"F*": 8.1, "O*": 7.8}}}, "rev-vdW-DF2, if every adsorbate crowds every other": {"50 to 150 °C": "no growth of Rh, with solid C favoured", "175 to 325 °C": "no growth of Rh, with solid RhO2 favoured", "350 °C": "no growth of Rh, with solid RhF3 favoured", "375 to 650 °C": "self-limited growth"}}, "one_simulated_cycle": {"about": "Cycle 100 of rev-vdW-DF2's simulation at 400 °C, on each nm². Only the largest amounts are given.", "doses": [{"dose": "Rh(hfac)(CO)2", "gases_given_off_less_taken_up": {"O2(g)": 0.05, "CO2(g)": 0.017, "CF2O(g)": 0.0094}, "left_after_its_purge": {"F*": 11, "O*": 8.8}}, {"dose": "O2", "gases_given_off_less_taken_up": {"O2(g)": -0.065}, "left_after_its_purge": {"F*": 11, "O*": 9.0}}]}, "simulated_window_up_to_400_°C": {"rev-vdW-DF2": "none", "r²SCAN+rVV10": "350 °C", "optB88-vdW": "none", "RPBE": "none", "agreement": "The functionals disagree on whether there is one.", "rev-vdW-DF2, if every adsorbate crowds every other": "375 to 400 °C", "rev-vdW-DF2, if the steps whose tops weren't found have no barrier": "300 to 350 °C", "what the precursor's own deposition leaves of each window if its carbon can also become graphite with no barrier": {"r²SCAN+rVV10": "350 °C"}, "self-limited growth, without the window's other conditions": {"rev-vdW-DF2": "none", "r²SCAN+rVV10": "325 to 350 °C", "optB88-vdW": "none", "RPBE": "none"}}}